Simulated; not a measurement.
{"formula": "Na4Ge2Se5", "space_group": "P-1", "property": "relaxed structure and formation energy", "method": {"name": "r²SCAN+rVV10", "program": "dft", "known_error": "On compounds with a large volume per atom in our tests, it missed measured formation enthalpies by 0.06 eV per atom and volumes by 1.7% on average. Its competing phases and elements may have used any of our builds. Put on one zero, their energies agreed within 0.13 meV per atom in nine of ten, but about one magnetic run in fifty ended in another state."}, "notes": ["A learned potential took the relaxation's first steps, and DFT finished it. No distortion of lower symmetry was looked for, except any that an order of spins or orbitals brings, so the crystal may be unstable against one.", "The hull is built from a list of measured and predicted phases of these elements, in the same method. Most of those were relaxed by a learned potential and then loosely by DFT, which in a few left the potential's cell as it was.", "A label such as Na1 counts that element's sites, in the structure's order.", "The formation energy is relative to bcc Na, diamond Ge and trigonal Se.", "Our list of phases has no other structure of this formula, so none was compared.", "The gap in r²SCAN+rVV10 is typically 20 to 30% too narrow, by our tests."], "values": {"formation_energy_eV_per_atom": -0.954, "energy_above_hull_meV_per_atom": 0, "cohesive_energy_eV_per_atom": 3.33, "band_gap_eV": 2.21, "gap_is_direct": false, "least_direct_gap_eV": 2.29, "density_g_per_cm3": 3.88, "volume_Å3_per_atom": 24.59, "magnetic_order": "none", "dimensions_of_bonding": 3, "is_polar": false, "nearest_neighbours_Å": {"Ge–Se": 2.32, "Na–Se": 2.92}, "neighbours": {"Na1, Na2 and Na4": "6 Se at 2.99 to 3.12 Å [NaSe₆ octahedron, angles 81 to 100°]", "Na3 and Na5": "6 Se at 2.92 to 3.18 Å [NaSe₆ octahedron, angles 77 to 102°]", "Ge1 and Ge2": "3 Se at 2.32 to 2.46 Å and 1 Ge at 2.43 Å [GeSe₃, with angles of 105, 106, 113 and 114°]", "Se1, Se2, Se3 and Se5": "1 Ge at 2.32 to 2.33 Å and 5 Na at 2.92 to 3.12 Å", "Se4": "2 Ge at 2.45 and 2.46 Å (108° apart) and 4 Na (2 at 3.10, 1 at 3.15 and 1 at 3.18 Å)"}, "shortest_distances_of_other_pairs_Å": {"Na–Ge": 3.48, "Na–Na": 3.74}, "lowest_mixture_of_other_formulas": [{"formula": "Na3GeSe3", "space_group": "P2_1/c", "share_of_atoms": 0.636, "formation_energy_eV_per_atom": -1.019, "structure_is_from": "the Materials Project"}, {"formula": "NaGeSe2", "space_group": "P-1", "share_of_atoms": 0.364, "formation_energy_eV_per_atom": -0.75, "structure_is_by_analogy": true}], "energy_above_that_mixture_meV_per_atom": -33}, "measured": ["Measured on Na8Ge4Se10 (monoclinic): density 3.75 g/cm³ (directly measured density).", "Measured on Na8Ge4Se10 (monoclinic): density 3.77 g/cm³ (X-ray density)."], "structure": {"cell": {"a": 7.017, "b": 8.034, "c": 10.609, "alpha": 73.48, "beta": 70.9, "gamma": 81.74}, "sites": [["Na", "1a", 0, 0, 0], ["Na", "1h", 0.5, 0.5, 0.5], ["Na", "2i", 0.0858, 0.4803, 0.3148], ["Na", "2i", 0.2045, 0.9998, 0.5923], ["Na", "2i", 0.2728, 0.493, 0.8967], ["Ge", "2i", 0.382, 0.1577, 0.1671], ["Ge", "2i", 0.4258, 0.8428, 0.2299], ["Se", "2i", 0.057, 0.245, 0.1539], ["Se", "2i", 0.1623, 0.7485, 0.43], ["Se", "2i", 0.2558, 0.2463, 0.7451], ["Se", "2i", 0.3555, 0.742, 0.0521], ["Se", "2i", 0.4609, 0.2541, 0.33]], "relaxed_in": "r²SCAN+rVV10", "before_relaxation": {"source": "a calculated one from the Materials Project", "space_group": "P-1", "cell": {"a": 7.068, "b": 8.082, "c": 10.674, "alpha": 73.42, "beta": 70.84, "gamma": 81.69}, "sites": [["Na", "1a", 0, 0, 0], ["Na", "1h", 0.5, 0.5, 0.5], ["Na", "2i", 0.0878, 0.4787, 0.3163], ["Na", "2i", 0.2037, 0.9999, 0.5941], ["Na", "2i", 0.2724, 0.4909, 0.8972], ["Ge", "2i", 0.3824, 0.1577, 0.1669], ["Ge", "2i", 0.4252, 0.8438, 0.2298], ["Se", "2i", 0.0593, 0.246, 0.1544], ["Se", "2i", 0.1628, 0.7485, 0.4287], ["Se", "2i", 0.2586, 0.2462, 0.7451], ["Se", "2i", 0.3567, 0.7437, 0.0522], ["Se", "2i", 0.4629, 0.2547, 0.3275]]}}, "notes_on_the_results": {"notes": ["Through its 6 Se, each Na shares edges with 8 to 10 Na and 0 to 3 Ge, and corners with 3 to 6 Na (Na–Se–Na 168 to 178°) and 2 to 8 Ge. Through its 3 Se, each Ge shares edges with 3 Na, and corners with 8 Na and 1 Ge (Ge–Se–Ge 108°).", "The relaxed crystal is itself among the listed phases, one from the Materials Project, and the Materials Project or the COD lists a sample in its space group.", "No moments survive from a start with parallel spins.", "The band gap is indirect, from a point near k = (−0.39, 0.41, 0.14) to a point near k = (0, −0.41, 0.02). The least direct gap lies at a point near k = (0.01, −0.37, 0.04). Here k is in the reciprocal axes of the conventional cell."]}, "run_times": {"relaxation_and_ground_state": ["The learned potential PET-MAD, first guess at the structure, which DFT may not use (22 atoms): 16 s on 4 vCPUs (AMD EPYC).", "r²SCAN+rVV10 single point (22 atoms, 24 k-points, spin-polarised): 64 s on 4 vCPUs (Intel Xeon Platinum 8488C).", "r²SCAN+rVV10 single point (22 atoms, 72 k-points): 3 s on one H100 GPU.", "r²SCAN+rVV10 relaxation (22 atoms, 24 k-points, 7 steps): 64 s on 4 vCPUs (Intel Xeon 6975P-C).", "r²SCAN+rVV10 single point with band energies, 3 runs (22 atoms, 24 k-points): from 11 s (bands at 30 k-points) to 30 s (bands at 54 k-points) on 16 vCPUs (AMD EPYC), summing to 69 s.", "Together these used 28 vCPU-minutes and 3 s of an H100."]}}